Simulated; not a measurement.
{"title": "P in place of Si, by its depth in H-covered Si(001)-2×1, strained by −1.5% in its plane", "sort": "surface segregation", "process": "epitaxy on Si from the vapour, or its doping, pretreatment or contamination", "equation": "P (deep) + Si (shallow) → P (shallow) + Si (deep)", "surface": "H-covered Si(001)-2×1, strained by −1.5% in its plane: rows of dimers, eight to a cell. Each dangling bond bears H.", "series": [{"series": "surface segregation, as the strain changes (dopant: P; crystal: Si; face: (001)-2×1; cover: H)", "what_changes": "the strain", "here": "strained by −1.5% in its plane"}, {"series": "surface segregation, as the dopant changes (crystal: Si; face: (001)-2×1; cover: H; strain: strained by −1.5% in its plane)", "what_changes": "the dopant", "here": "P"}, {"series": "surface segregation, as the cover changes (dopant: P; crystal: Si; face: (001)-2×1; strain: strained by −1.5% in its plane)", "what_changes": "the cover", "here": "H"}], "method": {"slab": "The slab has 14 atomic layers, and was built, before its strain, at the bulk's r²SCAN+rVV10 lattice constants. Its lowest two layers are held, as is the underside's ending of H. The top's reconstruction and cover were chosen, and weren't tested against others. The dopant was relaxed from the lattice's sites. No other form, such as an interstitial, was searched for. For this record DFT relaxed all but the 64 held atoms of the slab's 272 (Si₂₂₃PH₄₈), in a periodic cell of 15.14 by 15.14 Å at 90° (2.29 nm²) that is 32.5 Å high.", "dft": "Plane-wave PAW DFT in our DFT code, with a cutoff of 510 eV (around which the plane waves fade out), the single k-point (0.25, 0.25), Gaussian smearing of 0.02 eV and a dipole correction. Each gas is one molecule in a box, at the same cutoff. Structures were converged on r²SCAN+rVV10's own forces, to 0.03 eV/Å unless a doubt says otherwise, by our optimiser, in which a learned potential only chooses the next point. Each energy is then a single point with a search for lower electronic states, magnetic ones included. The values in HSE06-D3(BJ), rev-vdW-DF2, RPBE and ωB97M-V are such single points on r²SCAN+rVV10's structures, and not those methods' own minima or saddles. RPBE has no dispersion term, so can put a state that dispersion binds, as it does a large adsorbed molecule, far too high.", "search": "Each slab was relaxed by DFT from the built lattice, with no search for rebuilt forms, so a lower form may exist."}, "known_errors": ["This sort of step missed our check against measurements. Against 6 measured segregation enthalpies on Si(001) and Ge(001), r²SCAN+rVV10 was off by 0.29 eV on average (53% of their mean size), and too low in 4. On the same structures the error was 0.30 eV (53%) in HSE06-D3(BJ), 0.26 eV (47%) in rev-vdW-DF2, 0.28 eV (51%) in RPBE. Of 9 differences over 0.3 eV between those cases, r²SCAN+rVV10 had the right sign in 8, and was off by 0.39 eV (72%) on average. The references are all one laboratory's, from growth that may not have reached equilibrium, and no compound was checked.", "On our structures, mostly of non-metals, VASP's single points repeated 133 of r²SCAN+rVV10's barriers to 0.008 eV on average (1% of their mean size), and 159 reaction energies to 0.012 eV (1%). A finer k-mesh moved such values by under 0.01 eV on average (under 1%), and by 0.17 eV at most.", "Segregation energies can depend more on the k-mesh than that average, where the dopant gives a carrier. A dopant can also give its carrier to the surface's own states, and its energy then needn't have levelled off by the deep reference's layer.", "Energies are electronic ones, extrapolated to no smearing, with no zero-point, thermal or entropy terms and no spin–orbit coupling. They hold for this slab and coverage, and the slab's size wasn't varied for this case."], "values": [{"quantity": "segregation energy to the top atomic layer", "definition": "The neutral slab's energy with the P atom there, less that with it in the ninth atomic layer, so it's negative where the shallower site is favoured. There is one P atom to 229 Å² of the face, so neither state is the dilute bulk's. In a covered site the P atom starts bonded to that site's H.", "eV": {"r²SCAN+rVV10": 0.26, "HSE06-D3(BJ)": 0.24, "rev-vdW-DF2": 0.26, "RPBE": 0.24}, "agreement": "The slab's 3 methods with dispersion agree on the sign, and span 0.02 eV, or 8% of r²SCAN+rVV10's value. RPBE, without dispersion, has the same sign as r²SCAN+rVV10."}, {"quantity": "segregation energy to the second atomic layer", "definition": "As for the value before, at this site.", "eV": {"r²SCAN+rVV10": 0.0, "HSE06-D3(BJ)": 0.0, "rev-vdW-DF2": -0.01, "RPBE": -0.01}, "agreement": "The slab's 3 methods with dispersion span 0.01 eV."}, {"quantity": "segregation energy to the third atomic layer (between the dimer rows)", "definition": "As for the value before, at this site.", "eV": {"r²SCAN+rVV10": 0.28, "HSE06-D3(BJ)": 0.29, "rev-vdW-DF2": 0.25, "RPBE": 0.25}, "agreement": "The slab's 3 methods with dispersion agree on the sign, and span 0.04 eV, or 14% of r²SCAN+rVV10's value. RPBE, without dispersion, has the same sign as r²SCAN+rVV10."}, {"quantity": "segregation energy to the third atomic layer (under a dimer row)", "definition": "As for the value before, at this site.", "eV": {"r²SCAN+rVV10": -0.11, "HSE06-D3(BJ)": -0.12, "rev-vdW-DF2": -0.11, "RPBE": -0.1}, "agreement": "The slab's 3 methods with dispersion agree on the sign, and span 0.01 eV, or 9% of r²SCAN+rVV10's value. RPBE, without dispersion, has the same sign as r²SCAN+rVV10."}, {"quantity": "segregation energy to the fourth atomic layer (between the dimer rows)", "definition": "As for the value before, at this site.", "eV": {"r²SCAN+rVV10": 0.17, "HSE06-D3(BJ)": 0.18, "rev-vdW-DF2": 0.15, "RPBE": 0.15}, "agreement": "The slab's 3 methods with dispersion agree on the sign, and span 0.03 eV, or 18% of r²SCAN+rVV10's value. RPBE, without dispersion, has the same sign as r²SCAN+rVV10."}, {"quantity": "segregation energy to the fourth atomic layer (under a dimer row)", "definition": "As for the value before, at this site.", "eV": {"r²SCAN+rVV10": -0.08, "HSE06-D3(BJ)": -0.09, "rev-vdW-DF2": -0.08, "RPBE": -0.08}, "agreement": "The slab's 3 methods with dispersion agree on the sign, and span 0.01 eV. RPBE, without dispersion, has the same sign as r²SCAN+rVV10."}, {"quantity": "segregation energy to the sixth atomic layer", "definition": "As for the value before, at this site.", "eV": {"r²SCAN+rVV10": 0.01, "HSE06-D3(BJ)": 0.01, "rev-vdW-DF2": 0.01, "RPBE": 0.01}, "agreement": "The slab's 3 methods with dispersion agree on the sign, and span 0.00 eV."}, {"quantity": "segregation energy to the top atomic layer, with that site's H gone to the gas as ½ H₂", "definition": "The energy of the slab with a bare P atom in its top layer and of half a H₂ molecule, less that of the wholly covered slab with the P atom in the ninth atomic layer.", "eV": {"r²SCAN+rVV10": -0.63, "HSE06-D3(BJ)": -0.72, "rev-vdW-DF2": -0.6, "RPBE": -0.72}, "agreement": "The slab's 3 methods with dispersion agree on the sign, and span 0.12 eV, or 19% of r²SCAN+rVV10's value. RPBE, without dispersion, has the same sign as r²SCAN+rVV10."}], "notes": ["HSE06-D3(BJ)'s values are less sure, since the program warned of the state “P in the top atomic layer”, the state “P in the second atomic layer”, the state “P in the third atomic layer (between the dimer rows)”, the state “P in the third atomic layer (under a dimer row)”, the state “P in the fourth atomic layer (between the dimer rows)”, the state “P in the fourth atomic layer (under a dimer row)”, the state “P in the sixth atomic layer” and the state “P in the ninth atomic layer” (gap may close).", "In HSE06-D3(BJ) the atoms' moments differ much from r²SCAN+rVV10's in the state “P in the top atomic layer”, the state “P in the second atomic layer”, the state “P in the third atomic layer (under a dimer row)”, the state “P in the fourth atomic layer (under a dimer row)” and the state “P in the sixth atomic layer”."], "states": {"about": "All of these are r²SCAN+rVV10's, unless a key names another method. An atom's number is its place in the cell, and a bonded neighbour is any atom within about 1.3 times the sum of the covalent radii, which at a saddle can be a mere contact. Bader's charges are left out where their basins were doubtful, and on a slab with covalent bonds between like atoms, where their signs can mislead. Löwdin's are on another scale, and are too positive by the electrons that their orbitals miss, as their mean shows. A slab's gap and edges are those of the whole thin slab at its k-points, surface states and underside included, so they aren't the material's own. Those points omit Γ, so they can overstate even the slab's gap, and serve only to compare states. Where a molecule has no bound empty level, its LUMO is a state of its box. The dipole is the whole cell's, and is positive where its positive end is on top.", "each": [{"state": "P in the top atomic layer", "formula": "Si₂₂₃PH₄₈", "forms_relaxed_by_dft": 1, "bonded_neighbours_Å": {"P11": "H271 1.42, Si23 2.30, Si27 2.31, Si12 2.35"}, "loewdin_charges_e": {"P11": 0.14, "mean of all atoms": 0.04}, "gap_eV": {"r²SCAN+rVV10": 0.0, "HSE06-D3(BJ)": 0.08}, "dipole_e_Å": 0.86, "positions_Å": "P11 8.29 7.57 24.50; Si12 10.64 7.56 24.63; Si23 7.69 5.64 23.40; Si27 7.68 9.50 23.40; H271 7.79 7.56 25.82"}, {"state": "P in the second atomic layer", "formula": "Si₂₂₃PH₄₈", "forms_relaxed_by_dft": 1, "bonded_neighbours_Å": {"P23": "Si39 2.30, Si11 2.30, Si7 2.30, Si38 2.35"}, "loewdin_charges_e": {"P23": 0.01, "mean of all atoms": 0.04}, "gap_eV": {"r²SCAN+rVV10": 0.0, "HSE06-D3(BJ)": 0.08}, "dipole_e_Å": 0.72, "positions_Å": "Si7 8.26 3.83 24.62; Si11 8.25 7.52 24.62; P23 7.72 5.68 23.35; Si38 5.68 5.68 22.17; Si39 9.51 5.68 21.92"}, {"state": "P in the third atomic layer (between the dimer rows)", "formula": "Si₂₂₃PH₄₈", "forms_relaxed_by_dft": 1, "bonded_neighbours_Å": {"P38": "Si22 2.34, Si23 2.34, Si58 2.35, Si54 2.35"}, "loewdin_charges_e": {"P38": 0.03, "mean of all atoms": 0.04}, "gap_eV": {"r²SCAN+rVV10": 0.01, "HSE06-D3(BJ)": 0.1}, "dipole_e_Å": 0.57, "positions_Å": "Si22 3.69 5.68 23.43; Si23 7.67 5.68 23.43; P38 5.68 5.68 22.18; Si54 5.68 3.78 20.79; Si58 5.67 7.58 20.79"}, {"state": "P in the third atomic layer (under a dimer row)", "formula": "Si₂₂₃PH₄₈", "forms_relaxed_by_dft": 1, "bonded_neighbours_Å": {"P39": "Si59 2.30, Si55 2.30, Si23 2.31, Si24 2.31"}, "loewdin_charges_e": {"P39": 0.04, "mean of all atoms": 0.04}, "gap_eV": {"r²SCAN+rVV10": 0.0, "HSE06-D3(BJ)": 0.08}, "dipole_e_Å": 0.66, "positions_Å": "Si23 7.70 5.68 23.40; Si24 11.24 5.68 23.40; P39 9.47 5.68 21.92; Si55 9.47 3.79 20.61; Si59 9.46 7.57 20.61"}, {"state": "P in the fourth atomic layer (between the dimer rows)", "formula": "Si₂₂₃PH₄₈", "forms_relaxed_by_dft": 1, "bonded_neighbours_Å": {"P58": "Si74 2.35, Si75 2.35, Si38 2.35, Si42 2.35"}, "loewdin_charges_e": {"P58": 0.02, "mean of all atoms": 0.04}, "gap_eV": {"r²SCAN+rVV10": 0.0, "HSE06-D3(BJ)": 0.08}, "dipole_e_Å": 0.56, "positions_Å": "Si38 5.68 5.69 22.20; Si42 5.68 9.45 22.20; P58 5.68 7.57 20.79; Si74 3.84 7.58 19.34; Si75 7.52 7.57 19.34"}, {"state": "P in the fourth atomic layer (under a dimer row)", "formula": "Si₂₂₃PH₄₈", "forms_relaxed_by_dft": 1, "bonded_neighbours_Å": {"P59": "Si43 2.30, Si39 2.30, Si76 2.31, Si75 2.31"}, "loewdin_charges_e": {"P59": 0.04, "mean of all atoms": 0.04}, "gap_eV": {"r²SCAN+rVV10": 0.0, "HSE06-D3(BJ)": 0.08}, "dipole_e_Å": 0.58, "positions_Å": "Si39 9.47 5.69 21.94; Si43 9.46 9.45 21.94; P59 9.47 7.57 20.62; Si75 7.53 7.57 19.35; Si76 11.40 7.57 19.35"}, {"state": "P in the sixth atomic layer", "formula": "Si₂₂₃PH₄₈", "forms_relaxed_by_dft": 1, "bonded_neighbours_Å": {"P87": "Si102 2.32, Si75 2.33, Si71 2.33, Si103 2.34"}, "loewdin_charges_e": {"P87": 0.04, "mean of all atoms": 0.04}, "gap_eV": {"r²SCAN+rVV10": 0.0, "HSE06-D3(BJ)": 0.08}, "dipole_e_Å": 0.39, "positions_Å": "Si71 7.53 3.80 19.33; Si75 7.52 7.56 19.34; P87 7.54 5.68 17.97; Si102 5.69 5.68 16.58; Si103 9.46 5.67 16.63"}, {"state": "P in the ninth atomic layer", "formula": "Si₂₂₃PH₄₈", "forms_relaxed_by_dft": 1, "bonded_neighbours_Å": {"P139": "Si122 2.33, Si155 2.33, Si151 2.33, Si123 2.34"}, "loewdin_charges_e": {"P139": 0.03, "mean of all atoms": 0.04}, "gap_eV": {"r²SCAN+rVV10": 0.0, "HSE06-D3(BJ)": 0.08}, "dipole_e_Å": 0.17, "positions_Å": "Si122 5.69 7.58 15.19; Si123 9.46 7.57 15.23; P139 7.58 7.57 13.84; Si151 7.58 5.69 12.48; Si155 7.57 9.46 12.48"}, {"state": "P in the top atomic layer, without that site's H", "formula": "Si₂₂₃PH₄₇", "forms_relaxed_by_dft": 1, "bonded_neighbours_Å": {"P11": "Si23 2.29, Si27 2.29, Si12 2.34"}, "loewdin_charges_e": {"P11": -0.19, "mean of all atoms": 0.04}, "gap_eV": {"r²SCAN+rVV10": 1.28, "HSE06-D3(BJ)": 1.71}, "band_edges_from_the_vacuum_eV": {"r²SCAN+rVV10": {"highest_filled": -5.04, "lowest_empty": -3.76}, "HSE06-D3(BJ)": {"highest_filled": -5.27, "lowest_empty": -3.57}}, "dipole_e_Å": 0.16, "positions_Å": "P11 8.17 7.57 24.78; Si12 10.50 7.57 24.65; Si23 7.72 5.76 23.45; Si27 7.72 9.38 23.45"}, {"state": "H₂ in the gas", "formula": "H₂", "bonded_neighbours_Å": {"H1": "H2 0.74"}, "loewdin_charges_e": {"H1": 0.04, "mean of all atoms": 0.04}, "homo_lumo_gap_eV": {"r²SCAN+rVV10": 10.91, "HSE06-D3(BJ)": 11.48}}]}, "run_times": ["r²SCAN+rVV10 relaxation in our DFT code, with the learned potential PET-MAD choosing the steps, 4 runs (271 to 272 atoms): 250 to 6,283 s each on 16 vCPUs (AMD EPYC, Intel Xeon).", "r²SCAN+rVV10 single point in our DFT code, with a search for lower electronic states, 9 runs (271 to 272 atoms): 325 to 1,365 s each on 16 vCPUs (AMD EPYC, AMD EPYC 9755, Intel Xeon, Intel Xeon Platinum 8488C).", "a run of our DFT code that needed more memory, 7 runs (271 to 272 atoms): 317 to 1,266 s each on 16 vCPUs (AMD EPYC, AMD EPYC 9R45, Intel Xeon).", "r²SCAN+rVV10 relaxation in our DFT code, with the learned potential PET-MAD choosing the steps, 5 runs (272 atoms): 273 to 1,270 s each on 32 vCPUs (AMD EPYC, Intel Xeon).", "r²SCAN+rVV10 relaxation of a molecule in our DFT code, with the learned potential PET-MAD choosing the steps (2 atoms): 15 s on 8 vCPUs (AMD EPYC).", "r²SCAN+rVV10 single point of a molecule in our DFT code, with a search for lower electronic states (2 atoms): 18 s on 8 vCPUs (AMD EPYC).", "rev-vdW-DF2 single point in our DFT code, with a search for lower electronic states, 9 runs (271 to 272 atoms): 148 to 493 s each on 16 vCPUs (AMD EPYC, AMD EPYC 9755, Intel Xeon, Intel Xeon Platinum 8488C).", "RPBE single point in our DFT code, with a search for lower electronic states, 9 runs (271 to 272 atoms): 178 to 1,173 s each on 16 vCPUs (AMD EPYC, AMD EPYC 9755, Intel Xeon).", "HSE06-D3(BJ) single point in our DFT code, with a search for lower electronic states, 9 runs (271 to 272 atoms): 762 to 2,955 s each on 32 vCPUs (AMD EPYC 9755, Intel Xeon).", "ωB97M-V single point in our DFT code, with a search for lower electronic states (271 atoms): 5,831 s on 32 vCPUs (Intel Xeon).", "rev-vdW-DF2 single point of a molecule in our DFT code, with a search for lower electronic states (2 atoms): 9 s on 8 vCPUs (AMD EPYC).", "RPBE single point of a molecule in our DFT code, with a search for lower electronic states (2 atoms): 6 s on 8 vCPUs (AMD EPYC).", "HSE06-D3(BJ) single point of a molecule in our DFT code, with a search for lower electronic states (2 atoms): 9 s on 8 vCPUs (AMD EPYC).", "ωB97M-V single point of a molecule in our DFT code, with a search for lower electronic states (2 atoms): 22 s on 8 vCPUs (AMD EPYC)."]}